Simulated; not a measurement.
{"formula": "AlPO4", "space_group": "P2_1", "property": "spin–orbit splittings at the band edges", "method": {"name": "r²SCAN with spin–orbit coupling", "program": "dft", "known_error": "In our tests on 11 semiconductors with no atom heavier than tellurium, r²SCAN's split-off energies were typically 5% under the measured ones (in Carrier and Wei, arXiv:cond-mat/0403409), while its gaps are usually too narrow, and its spin splittings have had only one test against measurement (Sakano et al., arXiv:1205.3005)."}, "notes": ["The bands, and so the gap, were made self-consistent with spin–orbit coupling, with no atom moved.", "Coordinates of k are in the reciprocal axes of the conventional cell.", "The remaining notes are on the crystal's structure and ground state.", "A real form can lie above another if it is made at high pressure or temperature. DFT can also misrank two forms, as r²SCAN puts rutile above anatase, and hcp Co above bcc.", "The gap in r²SCAN is typically 20 to 30% too narrow, by our tests."], "caution": "The crystal's structure or ground state is in some doubt; see the notes after the results.", "values": {"r²SCAN_gap_without_the_coupling_eV": 6.29, "r²SCAN_gap_with_the_coupling_eV": 6.29, "valence_top_at": "near k = (0.01, 0, −0.49)", "conduction_bottom_at": "Γ", "valence_spin_splitting_meV": 0, "valence_spin_splitting_coefficient_α_eV_Å": "under 0.05", "conduction_spin_splitting_meV": 0, "conduction_spin_splitting_coefficient_α_eV_Å": "under 0.05"}, "measured": ["Measured on AlPO4 (phase not stated): optical gap 8.1 eV."], "structure": {"cell": {"a": 4.982, "b": 8.299, "c": 5.09, "beta": 119.03}, "sites": [["Al", "2a", 0.0743, 0, 0.3319], ["P", "2a", 0.2536, 0.6258, 0.3234], ["O", "2a", 0.0687, 0.5162, 0.418], ["O", "2a", 0.1501, 0.7994, 0.308], ["O", "2a", 0.203, 0.5718, 1.0158], ["O", "2a", 0.4049, 0.1149, 0.4502]], "relaxed_in": "r²SCAN", "starting_structure": "a calculated one from the Materials Project"}, "ground_state": {"method": "r²SCAN", "program": "dft", "energy_above_hull_meV_per_atom": 10, "magnetic_order": "none"}, "notes_on_the_results": {"notes": ["Without the coupling, neither edge is a threefold level that lies clear of the other bands, so no split-off energy is given.", "Spins at the valence edge: the band's two branches lie within 1 meV of each other. Near the zone-boundary point k = (0, 0, 0.5) they have no splitting that is linear in k, or one with a coefficient under 0.05 eV Å. The fit gives about 0.010, which is too small to be resolved here.", "Spins at the conduction edge: the band's two branches lie within 1 meV of each other. Near Γ they have no splitting that is linear in k, or one with a coefficient under 0.05 eV Å.", "The remaining notes are on the crystal's structure and ground state.", "The crystal lies 10 meV per atom above another structure of this formula, a measured one (COD 9010367) in space group P3_121."]}, "run_times": {"this_property": ["r²SCAN+SOC single point with band energies (12 atoms, 48 k-points, with a search for the band edges over many further k-points): 25 s on 16 vCPUs (AMD EPYC)."]}}